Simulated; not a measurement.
{"step": "CoH(PF3)4* + H* → Co(PF3)4* + H2*", "face": "CoSi(100)", "about": "Part of a network of reactions for the thermal atomic layer deposition of CoSi on itself. The slab was cut from the crystal at rev-vdW-DF2's lattice (a = 4.419 Å), and is 7.5 Å thick, with its lowest 50% of atoms held and Co and Si outermost. In rev-vdW-DF2 it had the lowest surface energy, by only 1 to 3%, of 29 endings of 6 low-index faces that aren't polar, each in its smallest cell, at chemical potentials midway between those of the film's equilibria with its two neighbouring solids. In rev-vdW-DF2's tests of this slab with Cl, CO and an adatom, a finer k-mesh than the energies' moved an energy of adsorption by up to 0.008 eV (0.5%), a wider cell (where the site was the same) by 0.005 eV (0.3%), and more held layers by 0.01 eV (0.7%), where the percentages are of those energies' mean size. The clean slab has no moment in rev-vdW-DF2, but r²SCAN+rVV10 has a magnetic state that is 20 meV an atom lower, which isn't used.", "method": "Plane-wave PAW DFT in our DFT code. rev-vdW-DF2 made the structures and vibrations, from starts that learned potentials proposed, and r²SCAN+rVV10, optB88-vdW and RPBE are single points on those structures. optB88-vdW is close kin to rev-vdW-DF2, so their agreement shows little, and RPBE has no dispersion, so it binds large fragments too weakly. A star marks what is adsorbed. Each fragment is alone in its cell on a clean face, where a film that grows is crowded and rough. Energies are electronic, with no zero-point energy unless they say so. The slab is Co64Si64, with its lowest 64 atoms held, in a cell of 1.56 nm² by 27.5 Å, with a dipole correction. Its k-mesh is 2×2 shifted for structures and 2×2 shifted for energies, which are extrapolated from a Gaussian smearing of 0.2 eV. Each energy had a search for lower electronic states. rev-vdW-DF2's also tested for a magnet, and the other methods have spin only where it found one. Wavenumbers are with the slab held still, so by the reduced mass the stretch of a bond to one of its atoms is too low, by up to about half where that atom is much the lighter. Reactants and products are each at their lowest found, and apart, from runs that aren't among those timed here. For a metal complex that any cycle doses, a whole silane, H2, O2, O3 and N2O, that is only among the forms in which it lands from the gas. Atoms count as bonded within 1.22 times the sum of their covalent radii plus 0.1 Å, and hollows of different stacking aren't told apart.", "search": "The learned potential PET-MAD began 18 scans and 40 guesses with the bonds half made, and refined the lowest, which it also tried at 24 other places. Another learned potential climbed from 32 copies of the lowest tops. DFT tried 3 of the lowest paths, and a lower one may exist. Moves between sites and conformers are taken to be faster than the step. One calculator jumped between all these structures, which is the likely cause of any warning on its trajectory's energy.", "known_errors": ["Against 15 barriers of small molecules on Ru, Rh, Ir and NiAl, derived from measurements (three are those of functionals that match molecular beams, one of them RPBE), the mean absolute error was 0.41 eV (46% of the mean size) in rev-vdW-DF2, 0.50 (55%) in r²SCAN+rVV10, 0.35 (39%) in optB88-vdW and 0.16 (18%) in RPBE. On average rev-vdW-DF2 put the 7 from the gas 0.56 eV (77%) too low, the 5 splittings on the surface 0.29 eV (31%) too low and the 3 recombinations 0.28 eV (22%) too high. In rev-vdW-DF2, 29 differences between them of over 0.2 eV (0.87 on average) were 58% off, and 86% had the right sign. So rev-vdW-DF2 missed our pass mark (0.2 eV and 25%, with differences under 50% off and 85% right in sign). RPBE met it. Trends between faces are barely tested. No measured case had a halogen, a precursor or a large ligand, or was on Mo or a silicide.", "In all 26 whole reactions that were checked against tabulated enthalpies (of metal halides, carbonyls and RuO₄), all four methods put the way from the gaseous precursor to the film too far uphill, by a mean 1.6 to 1.9 eV a molecule (47% to 57% of the mean size). Their spread doesn't show this error, and how it's shared among the steps is unknown.", "A random 162 steps were searched again on PET-MAD alone, about three times as hard and from another seed. In rev-vdW-DF2 its top was over 0.1 eV lower (about 14% of a typical barrier) in 24, and that much higher in 11. Only 10 of the lower ones were converged saddles that lead to the products, and those were at most 0.5 eV lower.", "As a test of the program alone, VASP made r²SCAN+rVV10 single points on the same structures for 1099 steps of smaller fragments without spin. Its barriers differed from our DFT code's by a mean 0.004 eV (0.6% of their mean size), and by at most 0.03."], "outcome": "The top is a saddle that was converged on DFT's forces, with a negative curvature along its mode. DFT relaxations from its two sides gave the structures before and after it. Those could stop at 0.05 eV/Å, so either may be a shelf and no true minimum.", "top_above_the_reactants_eV": {"rev-vdW-DF2": 0.33, "r²SCAN+rVV10": 0.44, "optB88-vdW": 0.33, "RPBE": 0.11, "range": "0.33 eV, 109% of their mean size (0.11 eV without RPBE)"}, "reaction_energy_eV": {"rev-vdW-DF2": -0.31, "r²SCAN+rVV10": -0.45, "optB88-vdW": -0.32, "RPBE": -0.18, "range": "0.27 eV, 86% of their mean size (0.14 eV without RPBE)", "signs": "agree"}, "rates": {"about": "By transition-state theory, at kT/h over the highest in free energy of the top and the two sides, with no tunnelling, diffusion or count of equivalent paths. Where two fragments meet, a constant is per site, and is to be multiplied by both coverages. The adsorbate's atoms vibrate harmonically on a rigid slab, with imaginary modes and those under 50 cm⁻¹ raised to that, which understates the entropy of what is loosely bound.", "°C": [200, 300, 400], "forward": {"rev-vdW-DF2_zero_point_change_to_the_top_eV": 0.0, "rev-vdW-DF2_prefactor_over_the_top_at_300_°C_per_s": "2.9e+13", "log10_rate_constant_per_s": {"rev-vdW-DF2": [9.9, 10.6, 11.0], "r²SCAN+rVV10": [8.8, 9.6, 10.3], "optB88-vdW": [10.0, 10.6, 11.1], "RPBE": [12.3, 12.5, 12.7], "range": [3.5, 2.9, 2.4], "range_without_RPBE": [1.2, 1.0, 0.8]}}, "backward": {"rev-vdW-DF2_zero_point_change_to_the_top_eV": -0.07, "rev-vdW-DF2_prefactor_over_the_top_at_300_°C_per_s": "3.8e+13", "log10_rate_constant_per_s": {"rev-vdW-DF2": [7.4, 8.5, 9.3], "r²SCAN+rVV10": [4.8, 6.3, 7.4], "optB88-vdW": [7.4, 8.5, 9.3], "RPBE": [11.1, 11.6, 11.9], "range": [6.3, 5.3, 4.5], "range_without_RPBE": [2.6, 2.2, 1.9]}}}, "in_rev-vdW-DF2": {"apart": {"CoH(PF3)4*": "no bond to the slab", "H*": "H to 1 Co and 1 Si", "Co(PF3)4*": "F to 1 Co (×2)", "H2*": "H to 1 Co (×2)"}, "along_the_path": {"before": {"eV_against_the_top_on_the_structures_mesh": -0.21, "parting_Co1–H18_Å": 1.55, "forming_H18–H19_Å": 1.35, "bonded": "H to 1 Co"}, "top": {"eV_against_the_top_on_the_structures_mesh": 0.0, "parting_Co1–H18_Å": 2.03, "forming_H18–H19_Å": 0.94, "bonded": "H to 1 Co"}, "after": {"eV_against_the_top_on_the_structures_mesh": -0.13, "parting_Co1–H18_Å": 2.98, "forming_H18–H19_Å": 0.88, "bonded": "F to 1 Co; H to 1 Co (×2)"}}, "at_the_top": {"bonds_to_the_slab_Å": {"H19–Co(s)": [1.56]}, "own_bonds_Å": {"Co1–P3": 2.06, "F2–P3": 1.6, "P3–F4": 1.58, "P3–F5": 1.6, "Co1–P7": 2.08, "F6–P7": 1.58, "P7–F8": 1.58, "P7–F9": 1.58, "Co1–P11": 2.06, "F10–P11": 1.6, "P11–F12": 1.58, "P11–F13": 1.6, "Co1–P15": 2.06, "F14–P15": 1.6, "P15–F16": 1.59, "P15–F17": 1.6}, "bader_charge_e": -0.56, "bader_charges_e": {"Co1": -0.05, "F2": -0.81, "P3": 2.28, "F4": -0.79, "F5": -0.81, "F6": -0.79, "P7": 2.38, "F8": -0.79, "F9": -0.79, "F10": -0.81, "P11": 2.28, "F12": -0.79, "F13": -0.81, "F14": -0.82, "P15": 2.26, "F16": -0.79, "F17": -0.81}, "work_function_eV": {"clean": 4.79, "with_it": 5.6}, "d_band_centre_of_the_bonded_atoms_when_clean_eV": -1.05, "largest_move_of_a_slab_atom_Å": 0.11, "wavenumbers_cm-1": "548i 11 14 16 33 33 36 40 44 46 52 55 59 68 70 73 171 178 179 205 213 214 217 218 220 325 336 338 340 343 344 356 357 378 390 391 393 492 494 495 497 568 699 735 751 757 763 773 792 797 803 806 835 837 863 1655 1864", "structure_Å": "Co1 0.00 0.00 4.05; F2 -2.34 1.92 3.07; P3 -0.93 1.82 3.81; F4 -1.32 2.71 5.06; F5 -0.22 2.98 2.97; F6 0.63 0.92 7.02; P7 -0.08 -0.17 6.12; F8 -1.49 -0.16 6.84; F9 0.51 -1.45 6.82; F10 2.72 -1.30 3.02; P11 2.04 -0.06 3.76; F12 3.03 -0.02 4.99; F13 2.76 1.07 2.89; F14 -2.33 -1.63 2.56; P15 -1.04 -1.69 3.52; F16 -1.71 -2.59 4.63; F17 -0.32 -2.88 2.74; H18 0.11 0.24 2.04; H19 0.42 0.87 1.42; Co(s) 0.07 0.25 0.03"}}, "notes": ["CoH(PF3)4* is taken as it lands from the gas, with no full bond from its Co to the slab. A form with one may be much lower, and may be the one in which it lands on another face.", "Whatever has over nine atoms other than H is in a wider cell than the rest. Each energy is taken against its own cell's clean slab."], "run_times": ["a search for a fragment's poses with the learned potential PET-MAD (146 atoms): 1,573 s on 16 vCPUs (AMD EPYC).", "a search for a step's saddles with the learned potential PET-MAD (147 atoms): 3,038 s on 16 vCPUs (Intel Xeon).", "rev-vdW-DF2 search for a saddle and its ends in our DFT code, with the learned potential PET-MAD choosing the steps (147 atoms): 2,179 s on 16 vCPUs (AMD EPYC).", "rev-vdW-DF2 relaxation of a slab in our DFT code (128 atoms): 64 s on 16 vCPUs (AMD EPYC).", "rev-vdW-DF2 single point on a slab in our DFT code, with a search for lower electronic states, 3 runs (128 to 147 atoms): 39 to 1,962 s each on 16 vCPUs (AMD EPYC).", "r²SCAN+rVV10 single point on a slab in our DFT code, with a search for lower electronic states, 2 runs (128 to 147 atoms): 226 to 272 s each on 16 vCPUs (AMD EPYC).", "optB88-vdW single point on a slab in our DFT code, with a search for lower electronic states, 2 runs (128 to 147 atoms): 57 to 64 s each on 16 vCPUs (AMD EPYC).", "RPBE single point on a slab in our DFT code, with a search for lower electronic states, 2 runs (128 to 147 atoms): 42 to 55 s each on 16 vCPUs (AMD EPYC).", "searches for saddles and their ends with a learned potential, and not DFT (147 atoms): 31 s on one shared H100.", "rev-vdW-DF2 force constants of an adsorbate by finite differences in our DFT code, 4 runs (147 atoms): 886 to 1,616 s each on 16 vCPUs (AMD EPYC, Intel Xeon)."]}